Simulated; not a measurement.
{"material": "amorphous SiO₂/largely crystalline HfO₂ with an oxide layer of 75% Pr and 25% Sc", "family": "dipole layers between amorphous silica and largely crystalline hafnia", "design": {"dopant": "Pr", "codopant": "Sc", "share": 25}, "added_cations_1e14_per_cm2": {"Pr": 5.44, "Sc": 1.81}, "method": "Learned potentials made this structure. NEP89 quenched the two films, and PET-MAD relaxed them, and then, with every mass set to 25 u, melted the middle of the stack at 5000 K, held it at 3200 K for 4.5 ps, cooled it to 1400 K in 9 ps and then to 100 K, and relaxed it. r²SCAN in our DFT code at 500 eV (PAW, Γ point, dipole correction) then relaxed it for up to 12 steps, towards 0.12 eV/Å. Atoms tagged 0 stayed where the potentials put them, and those tagged 2 moved as one body. The undoped stacks' and crystalline oxides' values were calculated beforehand in our DFT code, with the same PAW files. A threshold shift is the vacuum step of a blank, which is the same stack with a layer of HfO₂, less this stack's. The learned potential is poor for open 4f shells, so it melted La in place of Pr, and only the DFT relaxation tells the two apart. There Pr is trivalent, with its 4f electrons held in the core, so their levels are left out of the gap.", "check_against_measurements": "This method missed its check: for six elements, differences between mean shifts were 0.32 V off, where 0.25 was allowed and predicting no change gives 0.44. That supports a large change's direction, and not its size. The other quantities are unchecked. No measured shift was compared for Pr. Measured with Sc alone, in other stacks: −0.05 V for a whole film of its oxide, with fixed charge taken out (Adachi et al., ECS Transactions 11(4), 157, 2007).", "limits": "There is no silicon channel, gate metal or fixed charge, and the layer was put at the interface by hand. The potentials have no explicit long-range electrostatics. PET-MAD's energies favour large dipoles more than r²SCAN's do, so it probably exaggerates differences between layers. The slab's free faces can set its gap. The melt's height is fixed by an assumed volume for each oxide, which the added thickness mostly repeats.", "note": "This is one small glass. Its step scatters from glass to glass by 0.6 to 1.2 V, depending on the layer, so only the mean of many is a prediction. A state's shares are as our DFT code divides it among the atoms, and another division would give other shares.", "caution": "Some of these results are doubtful; see the notes after them.", "zero_of_the_shifts": "The blank only adds HfO₂ to HfO₂, which should shift nothing, yet its vacuum step lies 0.26 ± 0.05 V from that of the stack with no layer, for an unknown cause. So the zero of these shifts is unsure by about that much, and those from the blank were mostly more negative than the measured ones.", "threshold_shift_of_all_cells_V": {"mean": -0.651, "standard_error": 0.072, "cells": 128, "mean_from_the_stack_with_no_layer": -0.387}, "r2SCAN": {"vacuum_step_hafnia_less_silica_eV": 0.848, "slab_gap_eV": 2.483, "highest_filled_state_shares": {"O": 0.95, "Si": 0.0, "Hf": 0.04, "Pr": 0.0, "Sc": 0.0}, "lowest_empty_state_shares": {"O": 0.57, "Si": 0.42, "Hf": 0.0, "Pr": 0.0, "Sc": 0.0}, "threshold_shift_V": -1.596, "largest_force_left_eV_per_angstrom": 0.092, "dopants": {"Pr": {"effective_coordination_number": 5.25, "oxygen_bond_angstrom": 2.387, "share_of_its_oxygens_on_Si": 0.25, "share_of_its_oxygens_on_Hf": 0.71}, "Sc": {"effective_coordination_number": 5.63, "oxygen_bond_angstrom": 2.116, "share_of_its_oxygens_on_Si": 0.17, "share_of_its_oxygens_on_Hf": 0.75}}, "Si_O_Si_bridges": 44, "oxygens_on_one_Si": 7, "O_O_bonds": 0}, "structure_from_the_learned_potentials": {"cell_angstrom": [10.5, 10.5, 29.0], "elements": "O Si Si O Si Si O O O O O O O O Si Si O Si O O Si O Si O O O O O O O O O Si Si Si Si O Si O O O O O O O O O Si Si Si O O Si O Si Si Si O O Si O Si O O O O O O O O Si O O O O Hf O Hf Hf O O Hf O O Hf O O O O O O O O O Hf O O O O Hf Hf O Hf Hf Hf O O Hf O Hf O O Hf Hf Hf O Hf O Hf Hf O Hf O O O O O O O O O O O O Hf O O Hf O O Hf Hf O O O O Pr Pr O O Pr O Sc O Pr O O O Pr O O Pr Sc O", "tags": "00111101010010011110101010000111100000111001111110000100010111100000100121211221211121122222111212121221122221222221121211111112212111122221121211111111111111111111", "positions_angstrom": [[3.792, 8.636, 7.566], [7.759, 6.128, 5.833], [9.241, 1.012, 9.059], [5.743, 8.874, 12.438], [0.094, 8.658, 8.842], [2.072, 9.46, 11.034], [2.529, 9.743, 5.637], [4.199, 5.057, 9.742], [0.84, 8.974, 7.44], [9.655, 7.386, 8.788], [9.82, 1.981, 7.968], [0.315, 0.647, 5.948], [1.128, 8.531, 10.045], [5.934, 2.507, 5.542], [5.158, 8.145, 8.307], [7.322, 1.883, 10.952], [8.935, 4.519, 12.214], [3.13, 1.154, 9.065], [9.05, 7.71, 14.181], [5.305, 6.587, 7.925], [1.154, 3.065, 14.174], [7.894, 6.068, 7.444], [4.94, 5.09, 11.167], [7.062, 10.428, 5.497], [6.435, 2.795, 9.877], [6.581, 5.103, 5.385], [7.075, 1.338, 7.695], [5.059, 8.904, 5.259], [7.426, 7.683, 5.424], [5.104, 8.337, 9.884], [3.212, 8.54, 11.768], [7.798, 7.571, 16.582], [8.027, 5.473, 11.258], [0.003, 4.905, 5.972], [1.467, 10.311, 6.722], [2.9, 5.617, 5.766], [6.392, 8.9, 7.564], [5.436, 4.038, 5.85], [1.56, 1.98, 15.299], [4.732, 6.527, 11.843], [6.666, 0.511, 10.208], [0.161, 3.307, 5.818], [8.515, 2.015, 5.646], [6.518, 4.8, 11.308], [1.16, 10.01, 12.19], [8.876, 1.783, 10.373], [2.889, 2.402, 10.115], [8.68, 3.332, 13.295], [6.059, 1.473, 8.974], [7.073, 1.446, 6.076], [10.377, 5.223, 7.571], [4.625, 1.343, 8.274], [3.629, 8.592, 5.93], [8.682, 5.174, 9.776], [6.535, 8.962, 5.926], [9.963, 1.967, 6.348], [4.356, 5.309, 8.19], [2.014, 2.838, 12.764], [9.2, 5.596, 5.251], [3.259, 2.559, 11.767], [2.957, 10.358, 9.993], [4.756, 8.11, 11.458], [9.584, 9.994, 9.072], [1.372, 5.433, 5.298], [4.016, 4.548, 5.179], [2.956, 5.472, 7.391], [5.168, 4.098, 7.465], [2.117, 0.875, 7.795], [10.099, 2.697, 13.685], [3.246, 7.139, 5.358], [9.157, 5.873, 8.424], [7.555, 2.277, 12.492], [4.269, 7.416, 23.821], [4.425, 0.985, 19.223], [0.771, 10.23, 23.776], [7.791, 7.709, 18.626], [6.374, 6.306, 14.731], [0.771, 3.611, 22.286], [4.271, 8.862, 22.299], [0.77, 3.814, 20.149], [6.023, 5.026, 21.805], [2.372, 5.195, 19.627], [9.486, 6.506, 18.141], [6.197, 9.046, 15.064], [4.27, 3.61, 22.288], [2.083, 4.089, 17.905], [9.736, 1.256, 17.942], [6.023, 10.276, 21.815], [0.77, 4.976, 23.761], [7.768, 10.23, 23.776], [7.773, 4.977, 23.761], [2.521, 5.024, 21.805], [7.826, 3.76, 20.142], [6.317, 9.173, 17.979], [1.467, 0.198, 16.283], [7.768, 2.172, 23.817], [9.394, 9.087, 18.202], [7.768, 7.417, 23.82], [0.837, 1.126, 19.946], [6.02, 6.272, 23.391], [5.677, 7.449, 16.28], [4.268, 2.17, 23.819], [0.771, 8.864, 22.302], [7.922, 2.479, 18.329], [0.736, 2.584, 18.509], [2.521, 2.496, 22.004], [9.521, 7.749, 22.01], [7.77, 8.863, 22.3], [9.519, 10.276, 21.82], [6.153, 5.033, 19.588], [6.02, 7.749, 22.008], [2.52, 10.277, 21.817], [9.52, 6.271, 23.391], [9.519, 1.029, 23.4], [2.52, 6.272, 23.391], [0.72, 6.345, 19.959], [9.532, 5.196, 19.703], [0.77, 2.172, 23.816], [9.593, 10.424, 19.691], [6.02, 1.025, 23.398], [1.278, 4.562, 14.816], [2.546, 10.401, 19.556], [10.331, 10.007, 15.456], [4.204, 9.138, 20.181], [5.971, 6.527, 18.202], [0.824, 6.963, 16.092], [0.768, 9.088, 20.152], [9.519, 2.497, 22.006], [4.274, 10.228, 23.773], [4.115, 4.477, 16.011], [4.271, 4.976, 23.762], [7.701, 0.989, 19.652], [2.587, 6.589, 18.216], [2.26, 1.393, 17.848], [2.502, 5.73, 16.332], [9.521, 5.024, 21.804], [6.018, 2.497, 22.005], [7.769, 3.611, 22.287], [2.521, 7.75, 22.009], [4.25, 4.347, 19.996], [5.907, 10.218, 19.658], [2.52, 1.027, 23.399], [7.768, 9.042, 20.221], [0.77, 7.416, 23.82], [4.216, 1.365, 12.175], [3.789, 7.142, 15.751], [8.098, 10.05, 16.258], [5.506, 3.96, 14.35], [2.547, 9.756, 14.995], [6.32, 3.747, 18.072], [4.383, 2.531, 17.333], [4.175, 3.954, 12.027], [7.168, 7.71, 13.51], [7.912, 3.88, 14.581], [0.733, 8.463, 14.014], [1.914, 9.418, 17.886], [4.897, 1.908, 15.124], [7.018, 1.442, 16.941], [4.498, 10.46, 13.998], [7.793, 6.262, 20.038], [9.552, 3.829, 18.088], [9.206, 5.925, 15.803], [0.762, 7.751, 18.411], [7.876, 6.966, 11.731]]}, "structure_after_r2SCAN": {"cell_angstrom": [10.5, 10.5, 29.0], "elements": "O Si Si O Si Si O O O O O O O O Si Si O Si O O Si O Si O O O O O O O O O Si Si Si Si O Si O O O O O O O O O Si Si Si O O Si O Si Si Si O O Si O Si O O O O O O O O Si O O O O Hf O Hf Hf O O Hf O O Hf O O O O O O O O O Hf O O O O Hf Hf O Hf Hf Hf O O Hf O Hf O O Hf Hf Hf O Hf O Hf Hf O Hf O O O O O O O O O O O O Hf O O Hf O O Hf Hf O O O O Pr Pr O O Pr O Sc O Pr O O O Pr O O Pr Sc O", "tags": "00111101010010011110101010000111100000111001111110000100010111100000100121211221211121122222111212121221122221222221121211111112212111122221121211111111111111111111", "positions_angstrom": [[3.792, 8.636, 7.566], [7.759, 6.128, 5.833], [9.473, 1.028, 9.174], [5.801, 8.846, 12.339], [0.174, 8.598, 8.865], [2.1, 9.398, 10.944], [2.529, 9.743, 5.637], [4.171, 5.009, 9.725], [0.84, 8.974, 7.44], [9.65, 7.392, 8.783], [9.82, 1.981, 7.968], [0.315, 0.647, 5.948], [1.307, 8.331, 9.949], [5.934, 2.507, 5.542], [5.158, 8.145, 8.307], [7.342, 1.856, 10.929], [8.885, 4.528, 12.166], [3.143, 1.136, 9.062], [9.221, 7.514, 13.892], [5.305, 6.587, 7.925], [1.145, 3.022, 14.085], [7.894, 6.068, 7.444], [4.903, 5.063, 11.154], [7.062, 10.428, 5.497], [6.48, 2.783, 9.851], [6.581, 5.103, 5.385], [7.075, 1.338, 7.695], [5.059, 8.904, 5.259], [7.426, 7.683, 5.424], [5.073, 8.322, 9.869], [3.228, 8.57, 11.787], [7.891, 7.462, 16.29], [7.989, 5.458, 11.182], [0.003, 4.905, 5.972], [1.467, 10.311, 6.722], [2.9, 5.617, 5.766], [6.392, 8.9, 7.564], [5.436, 4.038, 5.85], [1.366, 2.041, 15.348], [4.645, 6.502, 11.792], [6.7, 0.492, 10.187], [0.161, 3.307, 5.818], [8.515, 2.015, 5.646], [6.481, 4.783, 11.283], [1.054, 9.972, 11.952], [8.932, 1.778, 10.426], [2.864, 2.363, 10.111], [8.716, 3.304, 13.22], [6.075, 1.457, 8.967], [7.073, 1.446, 6.076], [10.377, 5.223, 7.571], [4.625, 1.343, 8.274], [3.629, 8.592, 5.93], [8.676, 5.103, 9.724], [6.535, 8.962, 5.926], [9.963, 1.967, 6.348], [4.356, 5.309, 8.19], [2.115, 2.649, 12.787], [9.2, 5.596, 5.251], [3.33, 2.469, 11.749], [2.989, 10.296, 9.915], [4.756, 8.086, 11.447], [9.809, 10.013, 9.201], [1.372, 5.433, 5.298], [4.016, 4.548, 5.179], [2.956, 5.472, 7.391], [5.168, 4.098, 7.465], [2.117, 0.875, 7.795], [10.149, 2.645, 13.444], [3.246, 7.139, 5.358], [9.157, 5.873, 8.424], [7.54, 2.263, 12.472], [4.343, 7.255, 23.497], [4.541, 0.889, 18.955], [0.845, 10.07, 23.452], [7.882, 7.563, 18.35], [6.41, 6.273, 14.475], [0.845, 3.45, 21.962], [4.345, 8.701, 21.975], [0.847, 3.667, 19.806], [6.097, 4.865, 21.481], [2.445, 5.064, 19.342], [9.582, 6.384, 17.86], [6.364, 9.028, 14.85], [4.344, 3.449, 21.964], [2.182, 4.004, 17.59], [9.826, 1.114, 17.596], [6.097, 10.115, 21.491], [0.844, 4.815, 23.437], [7.842, 10.069, 23.452], [7.847, 4.816, 23.437], [2.595, 4.864, 21.481], [7.91, 3.605, 19.807], [6.369, 9.011, 17.668], [1.513, 0.123, 16.071], [7.842, 2.011, 23.493], [9.487, 8.955, 17.926], [7.842, 7.256, 23.496], [0.897, 1.019, 19.609], [6.094, 6.111, 23.067], [5.763, 7.419, 16.09], [4.343, 2.009, 23.495], [0.845, 8.703, 21.978], [8.006, 2.348, 17.987], [0.824, 2.477, 18.136], [2.595, 2.335, 21.68], [9.595, 7.588, 21.686], [7.844, 8.702, 21.976], [9.593, 10.115, 21.496], [6.244, 4.892, 19.284], [6.094, 7.588, 21.684], [2.594, 10.116, 21.493], [9.594, 6.11, 23.067], [9.593, 0.868, 23.076], [2.594, 6.111, 23.067], [0.791, 6.205, 19.67], [9.615, 5.04, 19.392], [0.844, 2.011, 23.492], [9.691, 10.32, 19.398], [6.094, 0.864, 23.074], [1.256, 4.56, 14.597], [2.652, 10.302, 19.265], [10.412, 9.916, 15.17], [4.284, 9.014, 19.85], [6.057, 6.404, 17.922], [0.95, 6.961, 15.849], [0.852, 8.963, 19.844], [9.594, 2.336, 21.682], [4.348, 10.067, 23.449], [4.215, 4.518, 15.793], [4.346, 4.815, 23.438], [7.801, 0.849, 19.316], [2.698, 6.507, 17.981], [2.405, 1.276, 17.614], [2.624, 5.742, 16.102], [9.595, 4.864, 21.48], [6.093, 2.336, 21.681], [7.843, 3.45, 21.963], [2.595, 7.59, 21.685], [4.33, 4.181, 19.631], [5.99, 10.093, 19.354], [2.594, 0.866, 23.075], [7.825, 8.898, 19.901], [0.844, 7.256, 23.496], [4.367, 1.301, 11.998], [3.87, 7.192, 15.513], [8.247, 9.927, 16.08], [5.649, 3.946, 14.216], [2.633, 9.843, 14.724], [6.427, 3.651, 17.737], [4.407, 2.537, 17.151], [4.183, 3.904, 12.021], [7.292, 7.687, 13.388], [8.041, 3.826, 14.561], [0.854, 8.386, 13.82], [1.994, 9.318, 17.602], [4.873, 1.918, 14.958], [7.081, 1.305, 16.638], [4.666, 10.435, 13.902], [7.882, 6.111, 19.744], [9.633, 3.715, 17.729], [9.379, 5.826, 15.571], [0.837, 7.65, 18.16], [7.829, 6.975, 11.518]]}, "notes_on_the_results": {"known_limit": "Where our DFT code holds a lanthanide's 4f shell in the core, it uses pslibrary's PAW files with an added f projector. That projector was set by agreement with VASP, so a repeat in VASP isn't wholly independent. "}, "run_times": ["melt and quench of 2 cells with the learned potential PET-MAD, 64 runs (164 atoms): 2,229 to 6,141 s each on 4 vCPUs (AMD EPYC, Intel Xeon).", "r²SCAN relaxation in our DFT code, 128 runs (164 atoms): 141 to 1,591 s each on 16 vCPUs (AMD EPYC, Intel Xeon).", "HSE06 single point in our DFT code, 4 runs (164 atoms): 401 to 1,098 s each on 16 vCPUs (AMD EPYC, Intel Xeon)."]}